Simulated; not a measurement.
{"formula": "Sr2Ca3Ga5Si5", "space_group": "P-6m2", "property": "optical response and colour of a metal", "method": {"name": "r²SCAN", "program": "dft", "known_error": "In our tests on 21 metals, its reflectance near 633 nm missed the measured one by 4 percentage points in the median, but by 19 to 28 in copper, TiN and AuAl₂, and in an earlier test by 38 in VN."}, "notes": ["The spectrum is that of independent particles, without local fields or spin–orbit coupling. The free electrons' damping isn't calculated, but taken as 0.1 eV. The transitions between bands are smeared by 0.1 eV, and their lifetimes, which would smooth peaks and dips, are left out.", "A reflectance is a flat surface's at normal incidence, and the colour is that of its mirror reflection in daylight. They and ε are means over polarisations. The film is free-standing and has that mean ε, and the sunlight is AM1.5G. The sphere is far smaller than the wavelength, and a value for a range is a mean over photon energy. The dip is the lowest clear local minimum from 390 to 750 nm, and its place is only rough.", "The lowest plasmon is taken as the first energy at which ε₁ rises through zero with an ε₂ under 2, or under 5 if that zero is sharp. The strongest peak of energy loss can lie far higher. Over 8 eV ε₁ often grazes zero, so the plasmon can be many eV wide, and another zero could have counted. Its energy hasn't been tested against measurement."], "structure": {"cell": {"a": 4.138, "c": 22.685}, "sites": [["Sr", "2g", 0, 0, 0.2013], ["Ca", "1a", 0, 0, 0], ["Ca", "2g", 0, 0, 0.4036], ["Ga", "1d", "1/3", "2/3", 0.5], ["Ga", "2h", "1/3", "2/3", 0.3162], ["Ga", "2i", "2/3", "1/3", 0.0841], ["Si", "1f", "2/3", "1/3", 0.5], ["Si", "2h", "1/3", "2/3", 0.104], ["Si", "2i", "2/3", "1/3", 0.3002]], "relaxed_in": "r²SCAN", "starting_structure": "a calculated one, made by putting other elements into a structure from the Materials Project or the Crystallography Open Database and relaxing it with the learned potential PET-OMat"}, "values": {"unscreened_plasma_energy_of_free_electrons_eV": 3.38, "least_unscreened_plasma_energy_over_polarisations_eV": 2.36, "polarisation_of_plasmon_and_onset": "across c", "lowest_plasmon_eV": 13.33, "interband_onset_eV": null, "reflectance_percent": {"450 nm": 42, "550 nm": 43, "633 nm": 36, "650 nm": 35}, "permittivity_at_633_nm": {"ε1": 11, "ε2": 7.5}, "dip_in_reflectance": {"wavelength_nm": 700, "reflectance_percent": 33}, "interband_ε2": {"0.5 eV": 35, "0.75 eV": 18, "1 eV": 10, "1.25 eV": 9.6, "1.5 eV": 7.0, "2 eV": 7.9, "3 eV": 13, "5 eV": 7.5}, "colour_CIELAB": {"L*": 71, "a*": -6, "b*": 0, "C*": 6}, "sunlight_absorbed_by_an_opaque_piece_percent": 56, "daylight_through_a_10_nm_film_percent": 31, "width_of_hyperbolic_range_eV": 0.0, "absorption_of_a_small_sphere_in_water_um2_per_um3": {"400 to 700 nm": 13, "700 to 1350 nm": 9.6}, "mean_interband_ε2_from_800_to_2500_nm": 14}, "ground_state": {"method": "r²SCAN", "program": "dft", "energy_above_hull_meV_per_atom": 2, "magnetic_order": "none"}, "notes_on_the_results": {"notes": ["The free electrons' plasma energy is 3.38 eV (3.8 across c and 2.4 along c). The plasmon is given for light polarised across c, where the crystal conducts best. That polarisation's ε₁ first rises through zero at 1.04 eV, but with an ε₂ of 8.1 that is too damped to count as a plasmon. The lowest zero that is sharp, or has little loss, is the plasmon at 13.33 eV.", "Up to 8 eV, the mean ε₂ of the transitions between bands has a local peak of 20 at 2.5 eV. For light polarised across c, the ε₂ of the transitions between bands is already over 1 at 0.3 eV, the lowest energy that is looked at, so no onset is given. A clear window, in which it stays under 1 just above the plasmon, is looked for only where the plasmon lies under 5 eV.", "At 633 nm, depending on the polarisation, it reflects 39% across c and 30% along c, a contrast of 8 points by the unrounded values.", "Between 0.5 and 5 eV, a small sphere of it in water absorbs with its most prominent peak at 1.60 eV, where its cross-section for each volume is 12 μm² per μm³ and ε is −1.9 + 6.3i for the polarisation that absorbs most. By 5 eV that cross-section has risen further, to 63. The sphere's plasmon needs ε₁ near −3.5 and a small ε₂.", "From 3.50 eV to 4.96 eV, ε₁ is negative for one polarisation and positive for another, and that is the widest of several such stretches. But to count as hyperbolic it has to be larger in size than ε₂ in both, and no such range is 0.05 eV wide. Within that stretch it comes nearest at 4.19 eV, where ε is −6.3 + 14i across c and 4.3 + 9.3i along c."]}, "run_times": {"this_property": ["r²SCAN single point with independent-particle optics (15 atoms, 242 k-points, 190 bands, k·p interpolation between the k-points): 2.8 min on 4 vCPUs (AMD EPYC)."]}}